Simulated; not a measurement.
{"formula": "Fe5Si3", "space_group": "Im-3m", "property": "relaxed structure and formation energy", "method": {"name": "r²SCAN", "program": "dft", "known_error": "On magnetic metals in our tests, it missed measured formation enthalpies by 0.08 eV per atom and volumes by 2% on average. Its competing phases and elements may have used one too. Put on one zero, their energies agreed within 0.13 meV per atom in nine of ten, but about one magnetic run in fifty ended in another state."}, "notes": ["A learned potential took the relaxation's first steps, and DFT finished it. No distortion of lower symmetry was looked for, except any that an order of spins or orbitals brings, so the crystal may be unstable against one.", "The hull is built from a list of measured and predicted phases of these elements, in the same method. Most of those were relaxed by a learned potential and then loosely by DFT, which in a few left the potential's cell as it was.", "In our tests the cohesive energies of 22 transition metals missed by 0.4 eV per atom on average, and a compound carries its elements' errors in proportion.", "The states at the Fermi level are averaged over about 0.1 eV.", "A label such as Fe1 counts that element's sites, in the structure's order.", "The formation energy is relative to ferromagnetic bcc Fe and diamond Si.", "r²SCAN puts the magnetic metals Cr, Fe and Co too low in energy beside many of their compounds, so one that has been made can seem unstable, most of all where that element is among its competing phases. In our tests, the formation energies of CoSb, Co₂P, Zr₂Co, HfCo₂, FeGe, FeSi and Cr₃Si lay about 0.1 to 0.2 eV per atom above measured ones, but those of Pt's alloys with Cr or Fe (CrPt₃, FePt, FePt₃ and Fe₃Pt) lay about as far below.", "r²SCAN can give a metal moments that are too large, or that the real one lacks, and can choose the wrong order."], "structure": {"cell": {"a": 5.493}, "sites": [["Fe", "2a", 0, 0, 0], ["Fe", "8c", 0.25, 0.25, 0.25], ["Si", "6b", 0, 0.5, 0.5]], "relaxed_in": "r²SCAN", "before_relaxation": {"source": "a calculated one from the Alexandria database", "space_group": "Im-3m", "cell": {"a": 5.542}, "sites": [["Fe", "2a", 0, 0, 0], ["Fe", "8c", 0.25, 0.25, 0.25], ["Si", "6b", 0, 0.5, 0.5]]}}, "values": {"formation_energy_eV_per_atom": -0.202, "energy_above_hull_meV_per_atom": 44, "cohesive_energy_eV_per_atom": 4.87, "band_gap_eV": 0.0, "states_at_fermi_level_per_eV_per_atom": 0.44, "unenhanced_sommerfeld_coefficient_mJ_per_K2_per_mol_of_atoms": 1.04, "density_g_per_cm3": 7.28, "volume_Å3_per_atom": 10.36, "magnetic_order": "ferromagnetic", "kind_of_order_is_decided_in_this_method": true, "net_moment_μB_per_formula_unit": 4.0, "dimensions_of_bonding": 3, "is_polar": false, "nearest_neighbours_Å": {"Fe–Fe": 2.38, "Fe–Si": 2.38}, "neighbours": {"Fe1": "8 Fe at 2.38 Å and 6 Si at 2.75 Å", "Fe2": "8 Fe (2 at 2.38 and 6 at 2.75 Å) and 6 Si at 2.38 Å", "Si": "10 Fe (8 at 2.38 and 2 at 2.75 Å) and 4 Si at 2.75 Å"}, "lowest_mixture_of_other_formulas": [{"formula": "Fe3Si", "space_group": "Pm-3n", "share_of_atoms": 0.5, "formation_energy_eV_per_atom": -0.217, "structure_is_from": "our own calculations"}, {"formula": "FeSi", "space_group": "P2_13", "share_of_atoms": 0.5, "formation_energy_eV_per_atom": -0.276, "structure_is_from": "the Materials Project"}], "energy_above_that_mixture_meV_per_atom": 44}, "measured": ["Measured on Fe5Si3 (P63/mcm): band gap 0 eV (metallic, no gap).", "Measured on Fe5Si3 (hexagonal, P63/mcm): density 6.55 g/cm³.", "Measured on Fe5Si3 (Mn5Si3 type, P63/mcm): density 6.46 g/cm³.", "Measured on Fe5Si3 (P63/mcm): formation enthalpy -245 kJ/mol (298 K).", "Measured on Fe5Si3 (D8_8 (Mn5Si3 type), P63/mcm): saturation moment per atom 0.606 μB (0 K).", "Measured on Fe5Si3 (P63/mcm): volume 11.58 Å³/atom (diffraction)."], "notes_on_the_results": {"notes": ["Another structure of this formula, a measured one (COD 9009219) in space group P6_3/mcm, lies 37 meV per atom below the crystal. That structure has a formation energy of −0.239 eV per atom and 11.4 Å³ per atom, and is listed with 16 atoms in its primitive cell. On its own mesh of k-points, that structure's gap is zero in r²SCAN.", "The Fe₃Si in the mixture lies 15 meV per atom below a measured form, which is in space group Fm-3m (COD 9015475)."]}, "run_times": {"relaxation_and_ground_state": ["The learned potential PET-OMat, first guess at the structure, which DFT may not use (8 atoms): 7 s on 4 vCPUs (Intel Xeon).", "r²SCAN single point, 12 runs: from 6 s (8 atoms, 8×8×8 k-mesh, light settings) to 34 s (16 atoms, 256 k-points, spin-polarised, light settings) on 4 vCPUs (AMD EPYC), summing to 3.2 min.", "r²SCAN single point (16 atoms, 256 k-points, spin-polarised, light settings): 9 s on 16 vCPUs (AMD EPYC).", "r²SCAN relaxation (8 atoms, 8×8×8 k-mesh, spin-polarised, 4 steps): 16 s on 4 vCPUs (AMD EPYC).", "r²SCAN relaxation, 4 runs (spin-polarised): from 9 s (8 atoms, 8×8×8 k-mesh, 2 steps) to 35 s (16 atoms, 240 k-points, 5 steps) on 16 vCPUs, summing to 94 s.", "r²SCAN single point, 3 runs (8 atoms, 8×8×8 k-mesh, spin-polarised, light settings): 58 s to 4.0 min each on 4 vCPUs (AMD EPYC), summing to 6.2 min.", "r²SCAN single point, 4 runs (16 atoms, spin-polarised): from 45 s (864 k-points) to 2.2 min (256 k-points, light settings) on 16 vCPUs (AMD EPYC), summing to 5.4 min.", "r²SCAN relaxation, with its SCF unconverged (8 atoms, 8×8×8 k-mesh, spin-polarised, 4 steps): 1.9 min on 16 vCPUs (AMD EPYC).", "r²SCAN relaxation (8 atoms, 8×8×8 k-mesh, spin-polarised, 12 steps): 8.2 min on 16 vCPUs (AMD EPYC).", "r²SCAN single point with band energies (8 atoms, 12×12×12 k-mesh, bands at 107 k-points, spin-polarised): 9 s on 16 vCPUs (AMD EPYC).", "r²SCAN single point with band energies (8 atoms, 12×12×12 k-mesh, bands at 7 k-points, spin-polarised): 14 s on 4 vCPUs (AMD EPYC).", "Together these used 5.3 vCPU-hours."]}}